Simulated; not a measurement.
{"formula": "K3Na3MnBr8", "space_group": "R-3m", "property": "magnetic ground state among collinear orders", "method": {"name": "r²SCAN+U+rVV10 (U = 1.7 eV on Mn)", "program": "dft", "known_error": "On oxides and halides with a U in our tests, it told rightly whether a magnet has a net moment or is an antiferromagnet in 158 of 184, missed measured ordered moments by 0.3 μB on average, and gave an order to 10 of 11 that really have none. Its competing phases and elements may have used any of our builds. Put on one zero, their energies agreed within 0.13 meV per atom in nine of ten, but about one magnetic run in fifty ended in another state."}, "notes": ["The moments are spins alone, and a site's is that within a sphere whose radius is about 0.4 of its atom's shortest bond.", "In our tests on five chlorides and bromides, the gap in r²SCAN with a U was up to 1.5 eV too narrow."], "caution": "Some of these results are doubtful; see the notes after them.", "values": {"magnetic_order": "antiferromagnetic", "kind_of_order_is_decided_in_this_method": false, "net_moment_μB_per_formula_unit": 0.0, "site_moments_μB": {"Mn": [4.6, -4.6]}, "list_of_orders": [{"order": "the ground state's order (spins opposed in 2/3 of the Mn–Mn pairs at 8.50 Å and 2/3 at 8.91 Å)", "energy_meV_per_magnetic_atom": -0.3}, {"order": "spins opposed in 2/3 of the Mn–Mn pairs at 8.50 Å and 1/3 at 8.91 Å", "energy_meV_per_magnetic_atom": -0.3}, {"order": "spins opposed in none of the Mn–Mn pairs at 8.50 Å and all at 8.91 Å", "energy_meV_per_magnetic_atom": -0.1}, {"order": "parallel spins", "energy_meV_per_magnetic_atom": 0}]}, "structure": {"cell": {"a": 8.502, "c": 22.311}, "sites": [["K", "9d", 0.5, 0, 0.5], ["Na", "9e", 0.5, 0, 0], ["Mn", "3a", 0, 0, 0], ["Br", "6c", 0, 0, 0.2594], ["Br", "18h", 0.1542, 0.8458, 0.0687]], "relaxed_in": "r²SCAN+U+rVV10 (U = 1.7 eV on Mn)", "starting_structure": "a calculated one from the Alexandria database"}, "ground_state": {"method": "r²SCAN+U+rVV10", "program": "dft", "energy_above_hull_meV_per_atom": 28}, "notes_on_the_results": {"notes": ["By their coarse meshes of k-points, the list's energies can be several meV off.", "The magnetic order is undecided, since the lowest states are too close to rank with confidence. One of them has a net moment of 5.0 μB per formula unit, and the values are for another. Spins are opposed in 2/3 of the Mn–Mn pairs at 8.50 Å and in 2/3 at 8.91 Å. The spins form alternating (012) layers, 6.1 Å apart. With its spins parallel, the net moment is 5.00 μB per formula unit, which counts the spin outside the spheres too. The spins lie 8.5 Å or more apart and hardly couple, so they would be paramagnetic at all but the lowest temperatures.", "This is the lowest state found from four collinear starts. The list's distances and energies, per Mn, are from rougher runs with fewer k-points, on the structure relaxed from parallel spins. With the full k-points, and relaxed only where that promised a gain, this state lies 0.3 meV per Mn below parallel spins. Relaxing this order promised next to no gain, so its structure is the one to which the parallel start relaxed. The gap depends on the order: in r²SCAN+U+rVV10 and on the same k-points, another state, with a net moment of 5.0 μB per formula unit, has a gap that is 0.16 eV narrower."]}}